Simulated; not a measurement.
{"material": "amorphous SiO₂/largely crystalline HfO₂ with an oxide layer of 75% B and 25% In", "family": "dipole layers between amorphous silica and largely crystalline hafnia", "design": {"dopant": "B", "codopant": "In", "share": 25}, "added_cations_1e14_per_cm2": {"B": 5.44, "In": 1.81}, "method": "Learned potentials made this structure. NEP89 quenched the two films, and PET-MAD relaxed them, and then, with every mass set to 25 u, melted the middle of the stack at 5000 K, held it at 3200 K for 4.5 ps, cooled it to 1400 K in 9 ps and then to 100 K, and relaxed it. r²SCAN at 500 eV (PAW, Γ point, dipole correction) then relaxed it for up to 12 steps, towards 0.12 eV/Å. Atoms tagged 0 stayed where the potentials put them, and those tagged 2 moved as one body. The undoped stacks' and crystalline oxides' values were calculated beforehand in the DFT code, with the same PAW files. A threshold shift is the vacuum step of a blank, which is the same stack with a layer of HfO₂, less this stack's.", "check_against_measurements": "This method missed its check: for six elements, differences between mean shifts were 0.32 V off, where 0.25 was allowed and predicting no change gives 0.44. That supports a large change's direction, and not its size. The other quantities are unchecked. No measured shift was compared for B. No measured shift was compared for In.", "limits": "There is no silicon channel, gate metal or fixed charge, and the layer was put at the interface by hand. The potentials have no explicit long-range electrostatics. PET-MAD's energies favour large dipoles more than r²SCAN's do, so it probably exaggerates differences between layers. The slab's free faces can set its gap. The melt's height is fixed by an assumed volume for each oxide, which the added thickness mostly repeats.", "note": "This is one small glass. Its step scatters from glass to glass by 0.6 to 1.2 V, depending on the layer, so only the mean of many is a prediction. A state's shares are as the DFT code divides it among the atoms, and another division would give other shares.", "zero_of_the_shifts": "The blank only adds HfO₂ to HfO₂, which should shift nothing, yet its vacuum step lies 0.26 ± 0.05 V from that of the stack with no layer, for an unknown cause. So the zero of these shifts is unsure by about that much, and those from the blank were mostly more negative than the measured ones. This layer's mean shift is negative from the blank and positive from the stack with no layer, so the calculation doesn't show which way it moves a threshold.", "threshold_shift_of_all_cells_V": {"mean": -0.153, "standard_error": 0.076, "cells": 126, "mean_from_the_stack_with_no_layer": 0.111}, "r2SCAN": {"vacuum_step_hafnia_less_silica_eV": -3.192, "slab_gap_eV": 3.455, "highest_filled_state_shares": {"O": 0.96, "Si": 0.03, "Hf": 0.0, "B": 0.0, "In": 0.01}, "lowest_empty_state_shares": {"O": 0.39, "Si": 0.0, "Hf": 0.61, "B": 0.0, "In": 0.0}, "threshold_shift_V": 1.193, "largest_force_left_eV_per_angstrom": 0.087, "dopants": {"B": {"effective_coordination_number": 2.92, "oxygen_bond_angstrom": 1.373, "share_of_its_oxygens_on_Si": 0.0, "share_of_its_oxygens_on_Hf": 0.76}, "In": {"effective_coordination_number": 3.88, "oxygen_bond_angstrom": 2.067, "share_of_its_oxygens_on_Si": 0.12, "share_of_its_oxygens_on_Hf": 0.38}}, "Si_O_Si_bridges": 47, "oxygens_on_one_Si": 2, "O_O_bonds": 0}, "HSE06_on_that_structure": {"vacuum_step_hafnia_less_silica_eV": -3.381, "slab_gap_eV": 4.533}, "structure_from_the_learned_potentials": {"cell_angstrom": [10.5, 10.5, 29.0], "elements": "O O O O Si O O Si O O O Si O O Si O O Si O O O O O O O O O O Si O Si O Si O O Si O Si O O O O Si O Si O O Si O O Si Si Si O O Si O O O O O Si Si O Si Si O Si Si Si O O O O O O O O O O O Hf Hf O Hf Hf O O O O O O O O O O O O O Hf O Hf O Hf O O O Hf O O O O Hf O O O O O Hf O Hf O Hf Hf Hf Hf Hf Hf Hf Hf O O O Hf Hf O O Hf O O O Hf O Hf B In B O In O O B B O B O O O B O O O O O", "tags": "10111101010011110011001101001001100010001001010101010111000000010100100111211111222121211122212122222212121112221111221211211111212212222222111211111111111111111111", "positions_angstrom": [[1.096, 2.025, 9.828], [8.316, 8.392, 5.514], [5.003, 4.244, 11.693], [1.822, 0.7, 11.941], [1.471, 2.211, 11.398], [8.906, 4.783, 12.291], [6.318, 6.711, 5.336], [4.068, 3.556, 10.552], [1.421, 1.264, 5.59], [6.551, 0.706, 10.318], [6.534, 1.057, 6.015], [5.37, 5.598, 6.028], [4.39, 9.714, 10.362], [4.092, 4.784, 9.465], [8.838, 8.994, 11.567], [0.151, 2.795, 12.118], [9.181, 1.003, 5.656], [1.27, 0.757, 8.887], [7.958, 10.141, 12.272], [8.068, 2.262, 11.875], [0.269, 9.429, 5.79], [5.67, 9.144, 5.822], [8.646, 7.537, 12.258], [3.402, 7.465, 9.206], [2.613, 5.385, 7.631], [6.856, 5.968, 11.158], [7.86, 4.992, 8.192], [8.038, 2.604, 7.372], [5.456, 5.812, 11.962], [3.978, 0.631, 5.791], [2.709, 4.539, 6.246], [9.24, 6.199, 10.103], [3.745, 8.222, 10.63], [3.137, 3.019, 6.544], [5.168, 0.045, 8.088], [8.206, 8.943, 8.415], [1.286, 9.89, 9.702], [0.126, 0.5, 6.173], [1.202, 4.577, 5.654], [2.591, 0.856, 7.96], [2.678, 3.281, 11.366], [9.595, 8.329, 7.836], [6.825, 8.054, 6.097], [5.578, 6.0, 13.522], [2.78, 1.459, 6.459], [4.442, 2.06, 9.908], [8.992, 4.563, 5.852], [8.411, 6.125, 11.511], [10.44, 6.802, 5.862], [5.869, 1.123, 12.846], [10.389, 5.257, 6.335], [1.367, 9.751, 11.322], [3.793, 6.082, 8.471], [10.392, 9.366, 11.812], [9.308, 3.624, 9.969], [7.11, 0.951, 11.826], [3.939, 5.173, 5.359], [8.042, 10.459, 7.849], [7.034, 8.044, 7.726], [0.086, 0.824, 7.786], [4.993, 6.322, 7.428], [9.786, 8.22, 6.221], [7.77, 4.099, 6.842], [8.331, 8.929, 10.014], [9.235, 4.966, 9.061], [5.081, 0.533, 9.652], [6.305, 4.276, 6.184], [5.329, 0.082, 6.465], [9.226, 3.35, 11.579], [7.97, 1.132, 6.737], [10.423, 5.112, 7.969], [2.434, 8.559, 11.549], [3.394, 2.266, 14.428], [10.032, 3.639, 19.987], [5.894, 7.047, 23.61], [10.186, 7.013, 19.986], [2.259, 6.887, 19.838], [7.156, 3.283, 19.396], [4.87, 0.016, 20.072], [1.372, 9.882, 16.429], [8.656, 1.796, 21.848], [1.936, 8.792, 23.236], [4.523, 0.044, 22.137], [4.244, 7.007, 16.258], [9.77, 3.546, 22.137], [6.086, 5.098, 19.567], [5.935, 5.29, 21.654], [0.225, 8.374, 17.846], [3.743, 3.878, 16.082], [7.847, 8.294, 19.162], [8.336, 7.042, 23.662], [3.084, 0.043, 23.661], [3.408, 5.294, 21.849], [8.434, 7.109, 16.3], [0.643, 7.045, 23.608], [4.706, 3.496, 20.012], [5.894, 3.543, 23.612], [0.686, 8.792, 21.651], [3.084, 3.543, 23.664], [1.936, 5.293, 23.236], [8.335, 0.043, 23.66], [7.188, 8.792, 23.238], [2.253, 5.333, 17.799], [1.937, 1.791, 23.236], [10.194, 5.243, 17.882], [0.685, 5.294, 21.65], [9.422, 1.689, 18.468], [1.272, 8.626, 19.608], [5.132, 7.102, 19.684], [3.407, 1.795, 21.848], [8.658, 8.793, 21.847], [8.656, 5.294, 21.846], [9.021, 7.146, 18.18], [1.899, 2.019, 17.681], [2.046, 3.524, 19.699], [9.783, 0.05, 20.003], [8.335, 3.545, 23.664], [5.934, 1.785, 21.654], [3.651, 6.858, 18.048], [0.684, 1.784, 21.652], [3.413, 3.499, 18.124], [4.873, 5.058, 18.038], [7.187, 1.792, 23.238], [6.082, 8.962, 19.436], [2.839, 0.165, 17.473], [0.981, 5.294, 19.534], [0.818, 1.838, 19.472], [5.237, 1.484, 14.64], [4.522, 3.544, 22.14], [5.81, 1.729, 19.528], [3.084, 7.043, 23.662], [5.935, 8.791, 21.654], [1.863, 0.125, 19.47], [9.773, 0.044, 22.135], [7.187, 5.293, 23.238], [3.407, 8.793, 21.847], [0.644, 3.545, 23.606], [4.522, 7.045, 22.138], [5.894, 0.044, 23.61], [0.643, 0.044, 23.608], [4.504, 1.762, 18.008], [8.776, 3.73, 18.291], [4.212, 10.477, 15.948], [9.773, 7.044, 22.135], [2.895, 3.362, 15.055], [5.079, 5.425, 15.341], [5.503, 10.143, 16.439], [7.234, 5.159, 15.657], [0.888, 5.515, 15.861], [7.774, 5.553, 18.644], [5.609, 9.391, 17.574], [7.263, 3.745, 15.705], [8.822, 0.684, 19.233], [6.467, 0.282, 15.764], [8.458, 5.928, 15.625], [1.759, 4.027, 14.791], [8.134, 3.135, 16.515], [9.51, 5.33, 15.091], [0.966, 8.588, 16.607], [2.944, 8.758, 18.298], [4.578, 7.084, 11.404], [1.264, 7.534, 15.857], [6.206, 3.182, 15.069], [7.463, 0.472, 19.292]]}, "structure_after_r2SCAN": {"cell_angstrom": [10.5, 10.5, 29.0], "elements": "O O O O Si O O Si O O O Si O O Si O O Si O O O O O O O O O O Si O Si O Si O O Si O Si O O O O Si O Si O O Si O O Si Si Si O O Si O O O O O Si Si O Si Si O Si Si Si O O O O O O O O O O O Hf Hf O Hf Hf O O O O O O O O O O O O O Hf O Hf O Hf O O O Hf O O O O Hf O O O O O Hf O Hf O Hf Hf Hf Hf Hf Hf Hf Hf O O O Hf Hf O O Hf O O O Hf O Hf B In B O In O O B B O B O O O B O O O O O", "tags": "10111101010011110011001101001001100010001001010101010111000000010100100111211111222121211122212122222212121112221111221211211111212212222222111211111111111111111111", "positions_angstrom": [[1.117, 2.026, 9.836], [8.316, 8.392, 5.514], [5.033, 4.274, 11.702], [1.803, 0.695, 11.955], [1.504, 2.212, 11.398], [8.878, 4.764, 12.292], [6.318, 6.711, 5.336], [4.104, 3.565, 10.559], [1.421, 1.264, 5.59], [6.514, 0.692, 10.411], [6.534, 1.057, 6.015], [5.37, 5.598, 6.028], [4.367, 9.728, 10.363], [4.086, 4.797, 9.483], [8.835, 8.965, 11.567], [0.218, 2.863, 12.128], [9.181, 1.003, 5.656], [1.27, 0.757, 8.887], [7.95, 10.089, 12.307], [8.198, 2.196, 11.833], [0.269, 9.429, 5.79], [5.67, 9.144, 5.822], [8.648, 7.512, 12.274], [3.403, 7.462, 9.216], [2.613, 5.385, 7.631], [6.872, 5.983, 11.086], [7.86, 4.992, 8.192], [8.038, 2.604, 7.372], [5.497, 5.841, 11.93], [3.978, 0.631, 5.791], [2.709, 4.539, 6.246], [9.271, 6.195, 10.111], [3.74, 8.23, 10.63], [3.137, 3.019, 6.544], [5.168, 0.045, 8.088], [8.206, 8.943, 8.415], [1.287, 9.894, 9.71], [0.126, 0.5, 6.173], [1.202, 4.577, 5.654], [2.591, 0.856, 7.96], [2.739, 3.244, 11.4], [9.595, 8.329, 7.836], [6.825, 8.054, 6.097], [5.719, 6.063, 13.482], [2.78, 1.459, 6.459], [4.474, 2.078, 9.892], [8.992, 4.563, 5.852], [8.417, 6.114, 11.495], [10.44, 6.802, 5.862], [6.106, 1.27, 13.036], [10.389, 5.257, 6.335], [1.363, 9.744, 11.325], [3.793, 6.082, 8.471], [10.385, 9.35, 11.804], [9.34, 3.628, 9.966], [7.179, 0.944, 11.867], [3.939, 5.173, 5.359], [8.042, 10.459, 7.849], [7.034, 8.044, 7.726], [0.086, 0.824, 7.786], [4.993, 6.322, 7.428], [9.786, 8.22, 6.221], [7.77, 4.099, 6.842], [8.319, 8.92, 10.021], [9.235, 4.966, 9.061], [5.08, 0.538, 9.654], [6.305, 4.276, 6.184], [5.329, 0.082, 6.465], [9.279, 3.354, 11.566], [7.97, 1.132, 6.737], [10.423, 5.112, 7.969], [2.431, 8.552, 11.561], [3.977, 2.565, 14.824], [10.791, 4.095, 20.144], [6.689, 7.492, 23.784], [10.954, 7.446, 20.152], [3.037, 7.346, 20.038], [7.902, 3.716, 19.491], [5.651, 0.453, 20.248], [2.11, 10.319, 16.598], [9.452, 2.24, 22.022], [2.732, 9.237, 23.41], [5.318, 0.489, 22.311], [5.08, 7.428, 16.427], [10.566, 3.991, 22.311], [6.86, 5.536, 19.73], [6.73, 5.735, 21.828], [0.987, 8.8, 18.012], [4.409, 4.335, 16.279], [8.654, 8.753, 19.347], [9.131, 7.487, 23.837], [3.879, 0.488, 23.835], [4.203, 5.739, 22.023], [9.096, 7.508, 16.488], [1.438, 7.49, 23.782], [5.481, 3.935, 20.196], [6.689, 3.988, 23.786], [1.482, 9.237, 21.826], [3.88, 3.988, 23.838], [2.731, 5.738, 23.41], [9.131, 0.488, 23.835], [7.984, 9.237, 23.412], [3.04, 5.798, 18.026], [2.732, 2.236, 23.411], [10.972, 5.685, 18.0], [1.48, 5.739, 21.824], [10.163, 2.141, 18.608], [2.046, 9.064, 19.77], [5.92, 7.541, 19.856], [4.202, 2.24, 22.022], [9.454, 9.238, 22.022], [9.451, 5.739, 22.02], [9.777, 7.587, 18.33], [2.634, 2.48, 17.869], [2.808, 3.968, 19.897], [10.551, 0.534, 20.176], [9.13, 3.99, 23.838], [6.73, 2.23, 21.829], [4.439, 7.311, 18.199], [1.479, 2.229, 21.826], [4.165, 3.955, 18.317], [5.645, 5.486, 18.215], [7.982, 2.236, 23.413], [6.881, 9.399, 19.62], [3.568, 0.616, 17.625], [1.752, 5.75, 19.7], [1.575, 2.289, 19.635], [5.864, 1.86, 14.849], [5.317, 3.99, 22.315], [6.568, 2.17, 19.688], [3.88, 7.488, 23.836], [6.73, 9.236, 21.828], [2.624, 0.571, 19.634], [10.568, 0.489, 22.309], [7.983, 5.738, 23.413], [4.202, 9.238, 22.021], [1.439, 3.99, 23.78], [5.318, 7.49, 22.312], [6.69, 0.489, 23.784], [1.439, 0.489, 23.782], [5.252, 2.205, 18.18], [9.536, 4.175, 18.41], [4.975, 10.83, 16.17], [10.568, 7.489, 22.309], [3.514, 3.728, 15.342], [5.718, 5.81, 15.413], [6.289, 10.553, 16.632], [7.907, 5.651, 15.545], [1.545, 5.972, 15.969], [8.575, 5.994, 18.867], [6.435, 9.789, 17.758], [7.95, 4.243, 15.747], [9.581, 1.144, 19.395], [7.21, 0.751, 15.955], [9.136, 6.422, 15.662], [2.359, 4.361, 15.08], [8.86, 3.759, 16.613], [10.209, 5.906, 15.085], [1.725, 9.021, 16.774], [3.703, 9.204, 18.448], [4.592, 7.109, 11.422], [2.044, 7.96, 16.038], [6.883, 3.587, 15.216], [8.23, 0.919, 19.472]]}, "run_times": ["melt and quench of 2 cells with the learned potential PET-MAD, 64 runs (164 atoms): 2,029 to 5,369 s each on 4 vCPUs (AMD EPYC, Intel Xeon).", "r²SCAN relaxation, 127 runs (164 atoms): 110 to 740 s each on 16 vCPUs (AMD EPYC, Intel Xeon).", "HSE06 single point, 4 runs (164 atoms): 589 to 679 s each on 16 vCPUs (AMD EPYC)."]}